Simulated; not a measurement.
{"formula": "SnGe3O8", "space_group": "Immm", "property": "core-level binding energy in X-ray photoemission", "of": {"line": "Ge 3d5/2"}, "method": {"name": "HSE06 without the valence electrons' spin–orbit coupling, with a core electron taken out of one atom in a supercell of 48 atoms, and the valence electrons relaxed (ΔSCF)", "program": "dft", "known_error": "In our tests without moments, this calculation in HSE06 put 15 measured lines of elements past Ti too low by 0.4 to 2.8 eV, so only differences between one element's crystals should be set against measurements."}, "notes": ["The hole leaves the supercell charged. The DFT code adds 0.65 eV for its periodic images, with the electrons' permittivity of 4.0 to 4.3 that it gives in r²SCAN.", "Counted from the valence band's top, an energy tells as much of that top as of the atom's charge, and a spectrum that is counted from the Fermi level would lie higher.", "The sites of Ge are numbered as the structure lists them, and a value without a site is the mean over its atoms.", "The energies are the calculation's own, with no measured line to set their scale. In the supercell, the DFT code's search for a lower state of the electrons was off. Satellites, vibrations and surfaces are left out.", "The remaining notes are on the crystal's structure and ground state.", "The gap of an oxide of Zn, Cd, In or tetravalent Sn in r²SCAN is often half the real one."], "values": {"binding_energy_from_the_valence_band_top_eV": 28.81, "binding_energy_from_the_valence_band_top_by_site_eV": {"Ge1": 28.88, "Ge2": 28.79}, "counted_from": "the valence band's top"}, "structure": {"cell": {"a": 5.914, "b": 6.322, "c": 6.424}, "sites": [["Sn", "2a", 0, 0, 0], ["Ge", "2b", 0, 0.5, 0.5], ["Ge", "4f", 0.2527, 0.5, 0], ["O", "4i", 0, 0, 0.3144], ["O", "4j", 0.5, 0, 0.3107], ["O", "8n", 0.2667, 0.1998, 0]], "relaxed_in": "r²SCAN", "starting_structure": "an ordered model of a disordered alloy, made by putting other elements into a structure from the Materials Project or the Crystallography Open Database and relaxing it with the learned potential PET-OMat"}, "ground_state": {"method": "r²SCAN", "program": "dft", "energy_above_hull_meV_per_atom": 42, "magnetic_order": "none"}, "notes_on_the_results": {"notes": ["The same calculation in plain r²SCAN gives a mean of 30.52 eV. Part of that difference is the core's own, and alike in all of the element's crystals."]}, "run_times": {"this_property": ["HSE06 single point (12 atoms, 32 k-points): 15 s on 16 vCPUs (AMD EPYC).", "r²SCAN DFPT permittivity and Born charges with their ground state (12 atoms, 192 k-points, further k-points of its own for the field's response): 22 s on 16 vCPUs (AMD EPYC).", "pydefect, image-charge correction: 1 s on 4 vCPUs (Intel Xeon).", "HSE06 ΔSCF core-level binding energy from a ground state and a spin-polarised core-hole run, 2 runs (48 atoms, 2×2×2 k-mesh): 4.8 to 5.4 min each on 16 vCPUs (AMD EPYC).", "r²SCAN single point (12 atoms, 32 k-points): 6 s on 4 vCPUs (AMD EPYC).", "r²SCAN ΔSCF core-level binding energy from a ground state and a spin-polarised core-hole run, 2 runs (48 atoms, 2×2×2 k-mesh): 20 to 21 s each on 16 vCPUs (AMD EPYC).", "Together these used 3.1 vCPU-hours."]}}